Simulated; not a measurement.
{"formula": "CaTiGeO5", "space_group": "C2/c", "property": "quasiparticle band gap", "method": {"name": "G₀W₀ from r²SCAN with the DFT code's correction for the incomplete basis, without phonons or spin–orbit coupling, but for the values that name the coupling", "program": "The DFT code, with the basis correction from", "known_error": "In our tests on 28 compounds of Ti, V or Cr, G₀W₀ from r²SCAN with the basis correction and the self-energy's diagonal alone missed 9 measured band gaps by 0.3 eV on average (by 6% in the median) and by 0.9 at worst, and was too wide in 7 and too narrow in 2. It lay from 0.27 eV below to 2.61 eV above the 19 measured optical gaps, which excitons can lower, and differed from them by 32% in the median. Spin–orbit coupling was included in 24 of those tests."}, "notes": ["For the gap with spin–orbit coupling, each band edge is moved as the coupling moves it in r²SCAN.", "Excitons absorb light below this gap: by some tens of meV in a covalent semiconductor, by up to several tenths of an eV in an oxide, and by 1 to 4 eV where molecular ions or separate groups, such as NO₂⁻ or VO₄³⁻, hold them.", "Coordinates of k are in the reciprocal axes of the conventional cell."], "caution": "Some of these results are doubtful; see the notes after them.", "structure": {"cell": {"a": 6.67, "b": 8.881, "c": 7.133, "beta": 113.68}, "sites": [["Ca", "4e", 0, 0.3256, 0.25], ["Ti", "4a", 0, 0, 0], ["Ge", "4e", 0, 0.6815, 0.25], ["O", "4e", 0, 0.0669, 0.25], ["O", "8f", 0.1055, 0.2088, 0.6065], ["O", "8f", 0.1902, 0.4424, 0.921]], "relaxed_in": "r²SCAN", "starting_structure": "a calculated one from the Materials Project"}, "values": {"band_gap_eV": 4.81, "gap_type": "indirect, but nearly direct", "valence_top_at": "near k = (0.39, 0.04, −0.39)", "conduction_bottom_at": "Γ", "least_direct_gap_eV": 4.87, "least_direct_gap_at": "Γ", "numerical_error_eV": 0.25, "quasiparticle_weight_at_valence_top": 0.74, "quasiparticle_weight_at_conduction_bottom": 0.75, "gap_between_the_same_states_in_r²SCAN_eV": 3.28, "gap_between_the_same_states_with_bare_exchange_eV": 15.7, "band_gap_with_spin_orbit_eV": 4.81, "least_direct_gap_with_spin_orbit_eV": 4.87}, "ground_state": {"method": "r²SCAN", "program": "dft", "energy_above_hull_meV_per_atom": 0, "band_gap_eV": 3.27, "magnetic_order": "none"}, "notes_on_the_results": {"notes": ["Other k-points, in another valley or along a flat band, lie so near an edge in energy that whether the gap is direct is too close to tell. Taken at face value, the valence band is 0.02 eV lower at the zone-boundary point k = (0.5, 0.5, −0.5) than at a point near k = (0.39, 0.04, −0.39).", "On 27 k-points, with the screening and the empty bands cut off at 100 eV, G₀W₀'s gap is an unconverged 4.92 eV between the final edge states. Extrapolating the mesh, from 18 and 27 points, changes that by −0.01 eV. The DFT code's own correction for the incomplete basis, taken from two further runs on that finer mesh, one without it and one with it and with the program's own choice of bands and screening cutoff, changes it by −0.10 eV. An edge lies between the mesh's points, where the correction is interpolated. The numerical error is about ±0.25 eV, mostly from the basis. The basis's share of that error isn't measured for this crystal, but is taken as 40% of the correction, and at least 0.25 eV.", "The compact d levels of Ti converge very slowly with the basis in GW, so where they form a band edge, the gap rests on the DFT code's correction for that basis, and may be off by a few tenths of an eV. Its accuracy isn't established for Ti, where the error may be larger.", "Spin–orbit coupling changes r²SCAN's gap by under 0.02 eV.", "As is usual, this G₀W₀ takes only the self-energy's diagonal, and linearises the quasiparticle equation. The weights Z are from the runs without the basis correction.", "The DFT code gives the quasiparticle levels and their correction for the basis, and our own scripts extrapolate them in k-points and interpolate them onto a denser mesh of k-points."]}, "run_times": {"this_property": ["G₀W₀@r²SCAN quasiparticle energies with their ground state (16 atoms, 18 k-points, 505 bands, 100 eV screening cutoff): 27 s on 4 vCPUs (AMD EPYC).", "G₀W₀@r²SCAN quasiparticle energies with their ground state (16 atoms, 3×3×3 k-mesh, 505 bands, 100 eV screening cutoff): 14 s on 16 vCPUs (AMD EPYC).", "r²SCAN single point with band energies (16 atoms, 48 k-points, bands at 12 k-points): 13 s on 4 vCPUs (Intel Xeon Platinum 8259CL).", "G₀W₀@r²SCAN quasiparticle energies without the basis correction, with their ground state (16 atoms, 3×3×3 k-mesh, 505 bands, 100 eV screening cutoff): 45 s on 4 vCPUs (Intel Xeon).", "G₀W₀@r²SCAN quasiparticle energies with the basis correction, with their ground state (16 atoms, 3×3×3 k-mesh, 350 bands, 101 eV screening cutoff): 44 s on 4 vCPUs (Intel Xeon).", "r²SCAN+SOC single point with band energies (16 atoms, 48 k-points, with a search for the band edges over many further k-points): 12 s on 16 vCPUs (AMD EPYC).", "r²SCAN single point with band energies (16 atoms, 48 k-points, bands at 2 k-points): 8 s on 4 vCPUs (AMD EPYC).", "Together these used 16 vCPU-minutes."]}}